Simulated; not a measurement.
{"formula": "Rb2CuTaSe4", "space_group": "Fddd", "property": "point defect", "of": {"defect": "interstitial Se"}, "method": {"name": "HSE06 supercell at one k-point, with the atoms held where r²SCAN+rVV10 left them after a search in PBEsol, and corrected for its size", "program": "VASP 6.6.1, with our DFT code for the band gap and the permittivities, and pydefect 0.10.1 for the correction"}, "notes": ["Charges from +2 to −2 were calculated, in a supercell of 48 atoms whose images lie 11.0 Å apart. There, at one mean-value k-point, away from Γ, VASP relaxed 16 defect structures with PBEsol, and then, with r²SCAN+rVV10, the best at each charge that the defect held. A relaxation stops, often at its first step in the second functional, once it is predicted to gain under 4 meV more in the first or 8 meV in the second, and that gain is counted. One that runs out of steps may have up to 50 meV left. The size correction (after Kumagai and Oba) uses a static permittivity of 6.3 to 7.5 by axis.", "Each charge's spin was chosen at a k-point that splits degenerate levels, and in PBEsol unless another came close there, so a higher one may be the true one. Only its likeliest places were calculated, so a lower one may have been missed. Only the nearest neighbours are listed, so longer bonds may be left out.", "The remaining notes are on the crystal's structure and ground state.", "r²SCAN+rVV10 puts Cu's and Ag's filled d levels too high, so such a compound's gap is typically 0.6 to 1.1 eV too narrow, and can close."], "caution": "Some of these results are doubtful; see the notes after them.", "structure": {"origin_choice": 2, "cell": {"a": 5.737, "b": 13.816, "c": 24.436}, "sites": [["Rb", "16g", 0.125, 0.125, 0.4457], ["Cu", "8a", 0.125, 0.125, 0.125], ["Ta", "8b", 0.125, 0.125, 0.625], ["Se", "32h", 0.1198, 0.2747, 0.9314]], "relaxed_in": "r²SCAN+rVV10", "starting_structure": "a measured one from the Crystallography Open Database"}, "values": {"host_band_gap_eV": 2.91, "stable_charges": [1, 0, -1], "transition_levels": [{"charges": "+1/0", "above_valence_band_eV": 0.21, "below_conduction_band_eV": 2.69}, {"charges": "0/-1", "above_valence_band_eV": 2.44, "below_conduction_band_eV": 0.47}]}, "ground_state": {"method": "r²SCAN+rVV10", "program": "our DFT code", "energy_above_hull_meV_per_atom": 0, "magnetic_order": "none"}, "notes_on_the_results": {"notes": ["VASP then ran HSE06 on six of the defect's structures and on the perfect cell, with the atoms held. Those are the states that were stable in r²SCAN or might become so, and the hybrid hasn't tested any other charge. The valence-band top is the perfect cell's highest level, moved by r²SCAN's step from its k-point to the true top, and the gap of 2.9 eV is HSE06's by our DFT code. These values leave out spin–orbit coupling, which narrows the ground state's gap by 0.04 eV.", "As the Fermi level rises through the gap, the defect's charge goes from +1 to 0, then −1. (+1/0) lies 0.21 eV above the valence-band top and 2.69 eV below the conduction-band bottom. (0/−1) lies 2.44 eV above the valence-band top and 0.47 eV below the conduction-band bottom.", "Counting from the valence-band top, the study from r²SCAN+rVV10's energies, in the same gap, has (+1/0) at 0.33 eV; (0/−1) at 2.33 eV; (−1/−2) at 2.86 eV.", "At a charge of −1, with one unpaired electron and 80% of the atoms' spin on two Se, it has 1 Cu at 2.40 Å, 1 Ta at 2.57 Å, 1 Se at 2.71 Å and 1 Rb at 3.27 Å, and one Se atom has moved 1.0 Å away from it. At a charge of 0, it has 1 Se at 2.36 Å, 1 Cu at 2.40 Å and 1 Ta at 2.69 Å, and one Se atom has moved 0.9 Å away from it. At a charge of +1, with one unpaired electron and 76% of the atoms' spin on three Se and one Cu, it has 1 Se at 2.34 Å, 1 Cu at 2.43 Å and 1 Ta at 2.75 Å.", "HSE06 often makes so wide a gap too narrow, by a few tenths of an eV or, in the widest, by over 2 eV, so levels may lie further from one edge or both than is given, and one just inside the true gap may be missed."], "on_the_method": {"known_error": "This sort of defect wasn't checked systematically, but donors' levels deeper than 0.1 eV were 0.3 eV from measured ones on average, and anion vacancies' 0.5 eV."}}, "run_times": {"this_property": ["Our DFT code, r²SCAN single point, 2 runs (16 atoms): 17 s (20 k-points) and 29 s (80 k-points) on 4 vCPUs (AMD EPYC).", "Our DFT code, r²SCAN single point with band energies, 2 runs (16 atoms, 20 k-points): 12 s (bands at 27 k-points) and 17 s (bands at 64 k-points) on 16 vCPUs (AMD EPYC).", "Our DFT code, HSE06 single point with band energies (16 atoms, 24 k-points, bands at 4 k-points): 3.4 min on 16 vCPUs (Intel Xeon).", "Our DFT code, r²SCAN single point with band energies (16 atoms, 75 k-points, bands at 4 k-points): 32 s on 4 vCPUs (Intel Xeon).", "Our DFT code, r²SCAN DFPT Γ-point phonons, permittivity and Born charges with their ground state (16 atoms, 40 k-points, further k-points of its own for the field's response): 76 s on 16 vCPUs (Intel Xeon).", "pydefect, finite-size charge corrections, 30 runs: 2 to 4 s each on 4 vCPUs, summing to 76 s.", "Its runs, timed or not, include those on the perfect crystal, and the semilocal search for the defect's structures."]}}